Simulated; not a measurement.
{"formula": "MgPd4Ag", "space_group": "C2/m", "property": "relaxed structure and formation energy", "method": {"name": "r²SCAN", "program": "dft", "known_error": "On alloys and other crystals with few anions or none in our tests, it missed measured formation enthalpies by 0.05 eV per atom and volumes by 1.5% on average. Its competing phases and elements may have used any of our builds. Put on one zero, their energies agreed within 0.13 meV per atom in nine of ten, but about one magnetic run in fifty ended in another state."}, "notes": ["A learned potential took the relaxation's first steps, and DFT finished it. No distortion of lower symmetry was looked for, except any that an order of spins or orbitals brings, so the crystal may be unstable against one.", "The hull is built from a list of measured and predicted phases of these elements, in the same method. Most of those were relaxed by a learned potential and then loosely by DFT, which in a few left the potential's cell as it was.", "In our tests the cohesive energies of 22 transition metals missed by 0.4 eV per atom on average, and a compound carries its elements' errors in proportion.", "The states at the Fermi level are averaged over about 0.1 eV.", "A label such as Pd1 counts that element's sites, in the structure's order.", "The formation energy is relative to hcp Mg, fcc Pd (ferromagnetic in r²SCAN, unlike the real metal; the moments lower that metal by about 10 meV per Pd atom) and fcc Ag.", "Our list of phases has no other structure of this formula, so none was compared."], "structure": {"cell": {"a": 7.446, "b": 4.601, "c": 5.494, "beta": 95.63}, "sites": [["Mg", "2a", 0, 0, 0], ["Pd", "4i", 0.3325, 0, 0.8443], ["Pd", "4i", 0.3337, 0, 0.3412], ["Ag", "2c", 0, 0, 0.5]], "relaxed_in": "r²SCAN", "before_relaxation": {"source": "a calculated one from the Alexandria database", "space_group": "C2/m", "cell": {"a": 7.535, "b": 4.638, "c": 5.542, "beta": 95.35}, "sites": [["Mg", "2a", 0, 0, 0], ["Pd", "4i", 0.3329, 0, 0.8432], ["Pd", "4i", 0.3335, 0, 0.3403], ["Ag", "2c", 0, 0, 0.5]]}}, "values": {"formation_energy_eV_per_atom": -0.26, "energy_above_hull_meV_per_atom": 79, "cohesive_energy_eV_per_atom": 3.76, "band_gap_eV": 0.0, "states_at_fermi_level_per_eV_per_atom": 0.45, "unenhanced_sommerfeld_coefficient_mJ_per_K2_per_mol_of_atoms": 1.05, "density_g_per_cm3": 9.89, "volume_Å3_per_atom": 15.61, "magnetic_order": "none", "dimensions_of_bonding": 3, "is_polar": false, "nearest_neighbours_Å": {"Mg–Pd": 2.7, "Pd–Ag": 2.71}, "neighbours": {"Mg": "8 Pd (2 at 2.70, 4 at 2.71 and 2 at 2.96 Å) and 2 Ag at 2.75 Å", "Pd1": "3 Mg (1 at 2.70 and 2 at 2.71 Å), 8 Pd at 2.73 to 3.18 Å and 1 Ag at 2.96 Å", "Pd2": "3 Ag (1 at 2.71 and 2 at 2.72 Å), 8 Pd at 2.73 to 3.21 Å and 1 Mg at 2.96 Å", "Ag": "8 Pd (2 at 2.71, 4 at 2.72 and 2 at 2.96 Å) and 2 Mg at 2.75 Å"}, "lowest_mixture_of_other_formulas": [{"formula": "MgPd3", "space_group": "I4/mmm", "share_of_atoms": 0.667, "formation_energy_eV_per_atom": -0.471, "structure_is_from": "the Materials Project"}, {"formula": "PdAg", "space_group": "R-3m", "share_of_atoms": 0.333, "formation_energy_eV_per_atom": -0.076, "structure_is_from": "the Materials Project"}], "energy_above_that_mixture_meV_per_atom": 79}, "notes_on_the_results": {"notes": ["No lower state came from starting with parallel spins."]}, "run_times": {"relaxation_and_ground_state": ["The learned potential PET-MAD, first guess at the structure, which DFT may not use (6 atoms): 12 s on 4 vCPUs (Intel Xeon).", "r²SCAN single point, 5 runs (6 atoms): from 7 s (384 k-points, light settings) to 24 s (384 k-points, spin-polarised, light settings) on 4 vCPUs, summing to 64 s.", "r²SCAN relaxation, 2 runs (6 atoms): 9 s (384 k-points, 6 steps) and 28 s (972 k-points, 5 steps) on 16 vCPUs (Intel Xeon).", "r²SCAN single point with band energies (6 atoms, 486 k-points, bands at 636 k-points): 6 s on 16 vCPUs (AMD EPYC).", "Together these used 17 vCPU-minutes."]}}